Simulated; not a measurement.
{"fragment": "Mo(CO)6", "formula": "MoC6O6", "covered_by": "NH*, 18 in the cell, or 10.8 a nm²", "face": "Mo(321)", "about": "Part of a network of reactions for the thermal atomic layer deposition of Mo on itself. The slab was cut from the crystal at rev-vdW-DF2's lattice (a = 3.149 Å), and is 8.2 Å thick, with its lowest 45% of atoms held. It has narrow (110) terraces, between close-packed steps. In rev-vdW-DF2's tests of this slab with Cl, CO and an adatom, a finer k-mesh than the energies' moved an energy of adsorption by up to 0.02 eV (0.9%), a wider cell (where the site was the same) by 0.010 eV (0.5%), and more held layers by 0.007 eV (0.4%), where the percentages are of those energies' mean size.", "method": "Plane-wave PAW DFT in our DFT code. rev-vdW-DF2 made the structures and vibrations, from starts that learned potentials proposed, and r²SCAN+rVV10, optB88-vdW and RPBE are single points on those structures. optB88-vdW is close kin to rev-vdW-DF2, so their agreement shows little. RPBE has no dispersion, so it binds large fragments too weakly, to the slab and to each other. A star marks what is adsorbed. Energies are electronic, with no zero-point energy unless they say so. PET-MAD ran with D3 dispersion. The slab is Mo99, with its lowest 45 atoms held, in a cell of 1.67 nm² by 30 Å, with a dipole correction. Its k-mesh is 2×2 shifted for structures and 2×2 shifted for energies, which are extrapolated from a Gaussian smearing of 0.2 eV. Each energy had a search for lower electronic states. rev-vdW-DF2's also tested for a magnet, and the other methods have spin only where it found one. In a bond or a structure the slab's atoms are marked (s) and the layer's (l), and z is from the slab's highest atom under the layer alone. Atoms count as bonded within 1.22 times the sum of their covalent radii plus 0.1 Å, and hollows of different stacking aren't told apart. Wavenumbers are with the slab held still, so by the reduced mass the stretch of a bond to one of its atoms is too low, by up to about half where that atom is much the lighter. The layer is held still too, so the stretch of a heavy atom's bond to one of its light atoms can be several times too low. The layer's copies are spectators, and whatever the equation names is added to them. Every structure has that same count, which stay whole on the slab but are arranged anew, and its energy is taken against the layer alone, as its own search arranged it, which needn't be the lowest way. What is added can squeeze the spectators into the rest of a small cell, which can cost more than on a wide face at this coverage. Only a metal atom that is added, bare or in a complex, may bond to spectators, and not if one of its ligands is their like. Any other bond to one counts as another species, and so as another step. Whether such a layer would form, or last at a process's temperature, isn't tested here.", "the_layer_alone_in_rev-vdW-DF2": {"copies_by_their_bonds": {"N to 3 Mo": 18}}, "known_errors": ["Against 9 binding energies of H, O and small molecules on Ru, Rh and Ir, derived from measurements, the mean absolute error was 0.33 eV (29% of the mean size) in rev-vdW-DF2, 0.49 (43%) in r²SCAN+rVV10, 0.33 (29%) in optB88-vdW and 0.29 (25%) in RPBE. In rev-vdW-DF2, all of them were too strong. RPBE's error is mostly that of NH₃ and two alkanes, which it binds too weakly or not at all. In rev-vdW-DF2, 7 differences between them of over 0.2 eV (0.61 on average) were 25% off, and 100% had the right sign. So rev-vdW-DF2 missed our pass mark (0.2 eV and 25%, with differences under 50% off and 85% right in sign). Trends between faces are barely tested. No measured case had a halogen, a precursor or a large ligand, or was on Mo or a compound.", "In all 26 whole reactions that were checked against tabulated enthalpies (of metal halides, carbonyls and RuO₄), all four methods put the way from the gaseous precursor to the film too far uphill, by a mean 1.6 to 1.9 eV a molecule (47% to 57% of the mean size). Their spread doesn't show this error, and how it's shared among the steps is unknown.", "That check is of clean faces. Among spectators only two values were checked, water's binding among O on Ru and CO's barrier to burning among O on Rh (with 0.44 of a layer, against the measured 0.5), and the mean absolute error was 0.18 eV (20% of the mean size) in rev-vdW-DF2, 0.33 (37%) in r²SCAN+rVV10, 0.18 (21%) in optB88-vdW and 0.27 (30%) in RPBE. These are too few for a pass.", "A lower arrangement may exist. A fragment that is no step's reactant has seldom had such a start.", "Of 161 random states and tops on covered faces, a search twice as long from another seed found one lower by over 0.1 eV for 29 (18%), by 1.12 eV at most, and only a higher one for 25. It found one for 1 of the 2 that had none.", "In 14 random cases with no spin in the narrower cells, VASP's r²SCAN+rVV10 gave the saddles' heights over their two ends within 0.008 eV of this program's on average (1.0% of their mean size), and 0.04 eV at worst."], "search": "The learned potential PET-MAD relaxed 56 starts, and then 48 changes to the lowest. The starts brought the free molecule down onto the layer or into a hole in it, or took its poses from the clean face, so a lower form may lie behind a barrier. Some were set aside, as two spectators came within bonding distance (14 starts); it broke up (1 start); one of the slab's atoms left its site (1 start). Another learned potential relaxed the lowest again. DFT relaxed 5 of the proposed structures.", "reaction": "Mo(CO)6(g) → Mo(CO)6*", "its_energy_eV": {"covered": {"rev-vdW-DF2": -0.45, "r²SCAN+rVV10": -0.56, "optB88-vdW": -0.61, "RPBE": 0.14, "range": "0.75 eV, 170% of their mean size (0.16 eV without RPBE)", "signs": "differ, but only by RPBE's"}, "clean": {"rev-vdW-DF2": -5.35, "r²SCAN+rVV10": -5.97, "optB88-vdW": -4.94, "RPBE": -2.4}}, "rise_from_the_clean_face_eV": {"rev-vdW-DF2": 4.9, "r²SCAN+rVV10": 5.41, "optB88-vdW": 4.33, "RPBE": 2.55, "range": "2.86 eV, 67% of their mean size (1.08 eV without RPBE)", "signs": "agree"}, "in_rev-vdW-DF2": {"bonded": "it lies clear of the slab", "bonded_on_the_clean_face": "Mo to 5 Mo; C to 3 Mo (×2); O to 2 Mo (×3); C to 4 Mo; C to 2 Mo", "bonds_to_the_slab_Å": "none, and the nearest contact is 3.93 Å", "own_bonds_Å": {"Mo1–C2": 2.05, "C2–O3": 1.16, "Mo1–C4": 2.06, "C4–O5": 1.15, "Mo1–C6": 2.06, "C6–O7": 1.15, "Mo1–C8": 2.06, "C8–O9": 1.15, "Mo1–C10": 2.06, "C10–O11": 1.15, "Mo1–C12": 2.05, "C12–O13": 1.16}, "bader_charge_e": -0.21, "bader_charges_e": {"Mo1": 1.42, "C2": 0.83, "O3": -1.13, "C4": 0.85, "O5": -1.14, "C6": 0.86, "O7": -1.1, "C8": 0.86, "O9": -1.1, "C10": 0.86, "O11": -1.1, "C12": 0.83, "O13": -1.14}, "work_function_eV": {"the_layer_alone": 2.89, "with_it": 3.29}, "wavenumbers_cm-1": "10 13 24 27 27 31 55 57 59 70 71 76 81 86 91 327 330 334 377 378 379 398 399 414 461 461 464 497 498 500 586 589 590 1925 1931 1942 1971 1971 2043", "to_the_nearest_spectators_Å": ["O3–H(l) 2.36", "O13–H(l) 2.39", "O3–H(l) 2.45"], "structure_Å": "Mo1 0.00 0.00 5.11; C2 -1.70 -0.08 3.96; O3 -2.68 -0.09 3.36; C4 0.89 -1.53 4.07; O5 1.41 -2.42 3.55; C6 -0.83 -1.40 6.38; O7 -1.29 -2.19 7.08; C8 1.67 0.10 6.31; O9 2.61 0.16 6.98; C10 -0.87 1.50 6.23; O11 -1.36 2.34 6.85; C12 0.82 1.44 3.90; O13 1.27 2.29 3.26; H(l) -2.49 -0.80 1.11; H(l) 2.26 1.93 1.12; H(l) -3.46 1.40 1.57"}, "notes": ["Mo(CO)6* is bound differently on the clean face (Mo to 5 Mo; C to 3 Mo (×2); O to 2 Mo (×3); C to 4 Mo; C to 2 Mo), so the two faces' values are of unlike states."], "doubts": ["Some of these results are doubtful; see the notes after them."], "notes_on_the_results": {"doubts": ["In rev-vdW-DF2 2 of 4 starts of Mo(CO)6* on the clean face didn't stay as they were. The lowest of those became Mo(CO)4* + 2 CO*, 1.09 eV below the given state, which may be short-lived."]}, "run_times": ["a search for a fragment's layers with the learned potential PET-MAD (171 atoms): 4,834 s on 16 vCPUs (Intel Xeon).", "anneals by molecular dynamics, and relaxations with a learned potential, and not DFT (135 atoms): 93 s on one shared H100.", "relaxations with a learned potential, and not DFT, 2 runs (135 to 148 atoms): 2 to 4 s each on one shared H100.", "rev-vdW-DF2 relaxation of a slab in our DFT code, 9 runs (135 to 148 atoms): 174 to 3,206 s each on 16 vCPUs (AMD EPYC, Intel Xeon).", "rev-vdW-DF2 single point on a slab in our DFT code, with a search for lower electronic states, 4 runs (135 to 148 atoms): 61 to 1,054 s each on 16 vCPUs (AMD EPYC).", "a search for a fragment's poses with the learned potential PET-MAD (112 atoms): 2,072 s on 16 vCPUs (Intel Xeon).", "a search for a fragment's poses among spectators with the learned potential PET-MAD (148 atoms): 1,036 s on 16 vCPUs (Intel Xeon).", "r²SCAN+rVV10 single point on a slab in our DFT code, with a search for lower electronic states, 2 runs (135 to 148 atoms): 407 to 716 s each on 16 vCPUs (Intel Xeon).", "optB88-vdW single point on a slab in our DFT code, with a search for lower electronic states, 2 runs (135 to 148 atoms): 78 to 594 s each on 16 vCPUs (AMD EPYC, Intel Xeon).", "RPBE single point on a slab in our DFT code, with a search for lower electronic states, 2 runs (135 to 148 atoms): 78 to 161 s each on 16 vCPUs (AMD EPYC, Intel Xeon).", "rev-vdW-DF2 force constants of an adsorbate by finite differences in our DFT code, 3 runs (148 atoms): 1,231 to 2,867 s each on 16 vCPUs (AMD EPYC, Intel Xeon)."]}